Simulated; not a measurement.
{"material": "amorphous TeO₂", "defect": "N in place of O", "method": "These results are calculated by density functional theory, in the hybrid HSE06 unless a key names another functional. The film is modelled by 6 periodic cells, with no surface, which were chosen from 8 for a low energy and a wide gap. First the learned potential PET-MAD-S 1.6 quenched them from the melt at about 50 K/ps, with springs to keep hot anions from pairing. r²SCAN then aged each by keeping whichever of over 100 local disturbances lowered it, and r²SCAN+rVV10 relaxed it to zero stress. Plain r²SCAN then relaxed its atoms once more. Each site is a random O atom of a cell. The film only relaxes about the defect, and isn't melted or annealed with it, so an impurity that was there during growth may be bonded otherwise. Our plane-wave PAW DFT code relaxed each charge at fixed volume and spin, first in r²SCAN (500 eV) from distorted starts and from the neighbouring charges' structures, and then in HSE06 (450 eV) from the best of those, at Γ. Spin–orbit coupling and zero-point motion are left out. Charged cells have Kumagai and Oba's correction, and vertical levels that of Gake et al., both in our own code, with the film's dielectric constants from perturbation theory in r²SCAN, at Γ in one to three of its cells.", "known_error": "In our tests, mostly on vacancies, H and main-group guests in oxides and nitrides, a site's thermodynamic level in HSE06 moved by 0.05 eV in VASP at the same structures (root mean square), by 0.2 in a cell four times as large, and by 0.2 with 60% more starts, which moved a mean of six sites by 0.1. Most hardly moved, and a few by 1 eV or more. Those starts moved HSE06's vertical levels by 0.4 eV, and formation energies in both HSE06 and r²SCAN by 0.2, apart from two sites in Si₃N₄. Where we compared them, HSE06's gaps of such cells lay from about 1.5 eV under measured ones (SiO₂ and AlN) to about 1 over (Nb₂O₅), so whether a level near an edge is in a real film's gap isn't settled.", "check_against_measurements": "In HSE06, eleven vertical levels in amorphous oxides were 0.9 eV from measured absorption, photoemission and detrapping energies (root mean square), which misses our bar of 0.6, though an absorption also has the attraction that these leave out. The error in a change was 1.2 eV, against 2.1 for predicting none. HSE06's thermodynamic levels in two silicate glasses failed against redox potentials in melts: under 80% of pairs were in order, and changes were worse than predicting none. A melt compensates each charge and these cells don't, and the errors follow the defect's charge, by about 1 eV for each unit.", "definitions": "A level is the Fermi level at which two relaxed charges are equal in energy, whatever barrier lies between them. A vertical level keeps the atoms of its first charge, and has no attraction between electron and hole. Each method's edges are its own highest filled and lowest empty levels of the same cell with nothing added. They can be tail states, and they and the film's own traps can lie on the miscoordinated atoms that a fast quench leaves. U is the level at which a charge gains an electron less that at which it loses one. It is given only at sites where every carrier is on or beside the defect, so its mean needn't be the difference of the mean levels. A carrier counts as spread if under about half of it lies in a sphere of 15 atoms' volume. So small a cell can't hold a shallow, hydrogen-like state. A state with no unpaired electron is spin-restricted. Each method has its own state of each charge, which is the lowest that it found, except that one with a spread carrier has to be 0.7 eV lower to count, and one with a carrier trapped elsewhere 0.5 eV. Charges that weren't tried can be lower, as the film itself can trap further carriers. A bond is any contact within 0.45 Å of the covalent radii's sum that no third atom bridges at over 80°. Formation energies have the Fermi level at the method's own valence edge, and exchange atoms with N₂ molecules and O₂ molecules. They leave out what the glass itself gained, where undoing the defect shows a gain. An atom's spin or share is that in its Voronoi cell.", "charges_tried": ["+1", "0", "−1"], "site": "6 of 6", "place_angstrom": [2.14, 0.41, 4.41], "bonds_of_the_O_that_was_there_in_r2scan": "Te at 1.88, Te at 2.15 Å", "the_host_cells_atoms_by_number_of_bonds_in_r2scan": {"O": {"1": 6, "2": 59, "3": 3}, "Te": {"3": 7, "4": 23, "5": 4}}, "structure_before_relaxing_made_from_the_r2scan_host": {"lattice_angstrom": [[11.893, 0.335, 0.009], [0.335, 11.0, 0.235], [0.012, 0.231, 12.333]], "positions_angstrom": {"O1": [7.55, 8.55, 1.08], "O2": [6.77, 0.76, 7.57], "O3": [0.49, 6.57, 5.17], "O4": [11.77, 10.83, 11.58], "O5": [7.14, 11.31, 1.65], "O6": [11.79, 1.25, 8.59], "O7": [9.92, 4.62, 5.18], "O8": [5.36, 3.52, 10.26], "O9": [9.12, 1.61, 8.93], "O10": [6.45, 7.18, 3.12], "O11": [2.31, 1.28, 10.06], "O12": [8.0, 2.45, 2.32], "O13": [5.99, 5.73, 5.47], "O14": [1.18, 7.8, 7.3], "O15": [2.62, 2.95, 5.1], "O16": [5.87, 5.89, 0.74], "O17": [2.37, 4.57, 7.22], "O18": [4.67, 8.47, 11.64], "O19": [0.33, 5.23, 8.66], "O20": [9.49, 1.94, 4.45], "O21": [5.15, 10.5, 9.87], "O22": [4.75, 3.03, 7.01], "O23": [12.02, 5.08, 3.08], "O24": [9.6, 10.71, 3.03], "O25": [7.17, 8.66, 9.95], "O26": [8.67, 8.79, 7.75], "O27": [10.53, 3.58, 7.85], "O28": [7.69, 4.19, 4.2], "O29": [2.49, 6.7, 11.8], "O30": [4.27, 6.38, 3.49], "O31": [3.87, 4.59, 1.78], "O32": [3.88, 9.08, 4.12], "O33": [2.95, 2.08, 1.41], "O34": [7.34, 9.42, 3.81], "O35": [8.97, 10.5, 5.77], "O36": [11.97, 7.04, 1.03], "O37": [1.68, 7.37, 3.15], "O38": [3.4, 7.02, 5.8], "O39": [10.39, 8.61, 10.47], "O40": [5.71, 2.93, 1.18], "O41": [11.02, 10.19, 7.47], "O42": [11.5, 9.58, 4.54], "O43": [5.98, 11.1, 5.32], "O44": [7.02, 6.63, 7.92], "O45": [2.05, 9.34, 12.25], "O46": [8.48, 6.97, 4.86], "O47": [4.93, 9.66, 1.68], "O48": [6.75, 1.27, 10.22], "O49": [10.68, 5.1, 12.23], "O50": [0.17, 1.71, 5.9], "O51": [1.97, 10.31, 7.0], "O52": [6.76, 5.85, 10.38], "O53": [2.38, 4.11, 10.01], "O54": [8.4, 6.03, 1.86], "O55": [5.5, 9.28, 7.5], "O56": [9.94, 6.26, 7.27], "O57": [1.45, 4.14, 0.64], "O58": [4.45, 5.66, 8.64], "O59": [4.56, 1.49, 11.74], "O60": [11.83, 10.4, 1.81], "O61": [11.96, 3.03, 10.88], "O62": [12.06, 2.37, 2.12], "O63": [8.02, 4.12, -0.04], "O64": [9.77, 2.14, 0.13], "O65": [2.4, 10.34, 2.27], "O66": [8.94, 10.88, 11.44], "O67": [3.01, 8.86, 9.11], "Te68": [5.48, 11.16, 7.09], "Te69": [7.69, 6.2, 12.4], "Te70": [3.32, 7.79, 0.53], "Te71": [5.19, 7.44, 4.88], "Te72": [11.39, 11.17, 3.56], "Te73": [8.03, 11.14, 4.19], "Te74": [7.47, 2.13, 0.58], "Te75": [11.85, 6.94, 3.16], "Te76": [4.01, 3.16, 0.29], "Te77": [0.59, 5.75, 12.0], "Te78": [1.16, 2.48, 9.3], "Te79": [8.04, 5.36, 5.77], "Te80": [1.28, 10.76, 0.58], "Te81": [9.39, 3.54, 3.5], "Te82": [11.35, 5.13, 6.92], "Te83": [6.1, 4.81, 8.95], "Te84": [4.83, 1.62, 9.88], "Te85": [1.46, 3.27, 2.43], "Te86": [3.81, 4.18, 5.95], "Te87": [10.31, 9.65, 11.97], "Te88": [1.27, 9.33, 8.45], "Te89": [10.04, 9.01, 6.4], "Te90": [10.11, 3.62, 11.16], "Te91": [8.23, 7.83, 2.92], "Te92": [1.81, 8.01, 5.26], "Te93": [4.98, 8.68, 9.41], "Te94": [2.32, 5.6, 8.85], "Te95": [10.45, 1.68, 7.33], "Te96": [3.95, 10.72, 3.24], "Te97": [8.3, 7.42, 9.07], "Te98": [8.28, 11.15, 9.47], "Te99": [6.38, 9.96, 0.51], "Te100": [1.98, 1.24, 6.09], "Te101": [5.51, 5.2, 2.56], "N102": [2.14, 0.41, 4.41]}}, "gap_in_hse06_ev": 3.91, "gap_in_r2scan_ev": 3.09, "levels": [{"charges": "+1/0", "above_valence_edge_in_hse06_ev": 2.05, "below_conduction_edge_in_hse06_ev": 1.85, "above_valence_edge_in_r2scan_ev": 1.39}, {"charges": "0/−1", "above_valence_edge_in_hse06_ev": 0.91, "below_conduction_edge_in_hse06_ev": 2.99, "above_valence_edge_in_r2scan_ev": 0.52}, {"charges": "+1/−1", "above_valence_edge_in_hse06_ev": 1.48, "below_conduction_edge_in_hse06_ev": 2.42, "above_valence_edge_in_r2scan_ev": 0.95}], "vertical_levels": [{"from_charge": "0", "to_charge": "−1", "above_valence_edge_in_hse06_ev": 2.25, "below_conduction_edge_in_hse06_ev": 1.66}], "u_by_charge_in_hse06_ev": {"0": -1.14}, "gained_by_the_glass_itself_in_hse06_ev": 0.01, "gained_by_the_glass_itself_in_r2scan_ev": 0.02, "states_in_hse06": [{"charge": "+1", "unpaired_electrons": 0, "carriers": "on or beside the defect", "lowest_of_the_charges_tried_at_fermi_levels": "below 1.48 eV", "formation_energy_in_hse06_ev": 2.44, "formation_energy_in_r2scan_ev": 2.99, "correction_included_in_hse06_ev": 0.01, "bonds_of_the_added_N": "O at 1.39, Te at 2.03, Te at 2.15 Å", "new_bonds_between_anions": ["O65–N102 at 1.39 Å"], "other_minima": [{"uncorrected_energy_over_this_in_hse06_ev": 0.24, "unpaired_electrons": 0}], "unpaired_electrons_tried_in_either_method": [0, 2], "starts": {"HSE06": 2, "r²SCAN": 24}, "largest_force_ev_per_angstrom": 0.035, "relaxed_positions_of_atoms_that_moved_over_0.15_angstrom": {"O1": [7.64, 8.7, 1.15], "O2": [6.56, 0.15, 7.56], "O4": [11.87, 10.7, 11.63], "O5": [6.79, 11.37, 1.47], "O6": [11.4, 1.36, 8.8], "O7": [10.0, 4.53, 4.97], "O8": [5.81, 3.59, 10.25], "O9": [8.76, 1.62, 8.58], "O11": [1.72, 0.95, 10.36], "O12": [7.84, 2.25, 2.32], "O13": [5.59, 5.3, 6.07], "O14": [0.98, 8.12, 7.2], "O15": [2.2, 2.82, 4.49], "O16": [6.45, 5.94, 0.67], "O17": [3.06, 4.22, 6.87], "O19": [0.8, 5.05, 8.15], "O20": [9.21, 1.97, 4.45], "O21": [4.94, 10.28, 9.65], "O22": [5.42, 2.83, 7.34], "O26": [8.9, 8.81, 7.85], "O27": [10.74, 3.57, 7.65], "O29": [2.15, 7.21, 11.78], "O30": [4.39, 5.99, 3.76], "O31": [4.13, 5.15, 1.41], "O32": [4.17, 8.75, 4.16], "O33": [3.12, 2.48, 1.5], "O34": [7.15, 9.46, 3.93], "O36": [11.79, 7.04, 1.04], "O38": [3.21, 6.9, 5.91], "O39": [10.21, 8.57, 10.91], "O40": [5.7, 3.12, 1.02], "O41": [11.01, 10.46, 7.55], "O42": [11.74, 9.72, 4.62], "O43": [5.0, 11.02, 5.55], "O44": [7.32, 6.62, 7.92], "O45": [2.48, 9.96, 12.45], "O47": [4.94, 9.46, 1.63], "O48": [6.58, 1.08, 10.18], "O50": [0.13, 1.44, 5.89], "O51": [2.27, 10.62, 7.57], "O52": [7.39, 5.75, 10.27], "O53": [2.84, 3.69, 9.58], "O54": [8.77, 6.0, 2.07], "O55": [5.07, 8.97, 7.47], "O56": [10.16, 6.07, 6.96], "O57": [1.56, 4.4, 0.46], "O58": [4.85, 5.59, 8.77], "O59": [4.42, 1.81, 11.63], "O60": [12.41, 10.59, 1.99], "O61": [12.09, 3.59, 10.42], "O62": [12.39, 2.5, 2.41], "O63": [8.34, 3.9, 0.26], "O64": [10.75, 1.92, 0.1], "O65": [3.06, 11.16, 3.42], "O66": [8.99, 11.05, 11.47], "O67": [2.91, 8.38, 9.19], "Te68": [5.04, 10.85, 7.55], "Te69": [8.32, 6.03, 12.6], "Te70": [3.2, 8.04, 0.58], "Te71": [4.94, 7.14, 5.17], "Te72": [11.96, 11.35, 3.66], "Te73": [8.34, 11.38, 4.19], "Te74": [7.22, 2.08, 0.56], "Te75": [11.72, 6.97, 3.07], "Te76": [3.94, 3.52, 0.21], "Te77": [0.58, 5.93, 11.91], "Te78": [1.08, 2.17, 9.15], "Te79": [8.5, 5.39, 5.86], "Te80": [1.19, 11.17, 0.3], "Te81": [9.2, 3.54, 3.37], "Te82": [11.65, 4.95, 6.62], "Te83": [6.59, 4.85, 8.82], "Te84": [4.9, 1.99, 9.85], "Te85": [1.67, 3.52, 2.64], "Te86": [4.65, 3.68, 5.93], "Te87": [10.21, 9.84, 12.21], "Te88": [1.37, 9.36, 8.57], "Te89": [10.16, 9.18, 6.48], "Te90": [10.31, 3.44, 11.24], "Te91": [8.09, 8.02, 3.06], "Te92": [1.65, 8.05, 5.2], "Te93": [4.84, 8.41, 9.51], "Te94": [2.82, 5.23, 8.51], "Te95": [10.31, 1.64, 7.27], "Te96": [4.92, 10.4, 3.7], "Te97": [8.45, 7.43, 9.24], "Te98": [8.15, 11.05, 9.37], "Te99": [6.3, 9.83, 0.42], "Te100": [1.97, 1.29, 5.63], "Te101": [5.75, 5.33, 2.42], "N102": [1.76, -0.08, 4.16]}}, {"charge": "0", "unpaired_electrons": 1, "carriers": "on or beside the defect", "formation_energy_in_hse06_ev": 4.49, "formation_energy_in_r2scan_ev": 4.37, "bonds_of_the_added_N": "Te at 1.99, Te at 2.22 Å", "atoms_with_most_spin": [{"atom": "N102", "spin": 0.89}], "other_minima": [{"uncorrected_energy_over_this_in_hse06_ev": -0.2, "unpaired_electrons": 1, "carriers": "some trapped elsewhere in the film"}], "unpaired_electrons_tried_in_either_method": [1], "starts": {"HSE06": 2, "r²SCAN": 21}, "largest_force_ev_per_angstrom": 0.022, "relaxed_positions_of_atoms_that_moved_over_0.15_angstrom": {"O1": [7.7, 8.57, 1.16], "O3": [0.27, 6.7, 5.13], "O4": [11.61, 11.04, 11.65], "O7": [9.96, 4.46, 5.21], "O13": [5.38, 5.64, 5.85], "O14": [1.03, 8.01, 7.2], "O15": [2.04, 2.75, 4.43], "O16": [6.09, 6.05, 0.71], "O17": [2.79, 4.55, 7.01], "O18": [4.49, 8.67, 11.6], "O19": [0.54, 5.24, 8.38], "O20": [9.29, 1.91, 4.42], "O22": [5.2, 3.12, 7.07], "O27": [10.7, 3.57, 7.82], "O29": [2.44, 6.77, 11.64], "O31": [3.99, 4.83, 1.5], "O33": [3.14, 2.19, 1.63], "O38": [3.14, 7.05, 5.67], "O40": [5.73, 3.02, 1.06], "O41": [10.96, 10.39, 7.47], "O42": [11.44, 9.73, 4.58], "O45": [1.77, 9.34, 12.1], "O47": [5.19, 9.48, 1.87], "O49": [10.64, 5.13, 12.07], "O50": [0.03, 1.52, 5.87], "O51": [2.16, 10.48, 7.07], "O52": [7.01, 5.86, 10.39], "O53": [2.51, 4.04, 9.8], "O56": [9.99, 6.08, 7.13], "O57": [1.47, 4.11, 0.43], "O58": [4.62, 5.68, 8.82], "O60": [11.98, 10.46, 1.91], "O61": [11.98, 3.11, 10.75], "O62": [12.28, 2.39, 2.25], "O65": [2.74, 10.2, 1.8], "O67": [3.01, 8.74, 9.01], "Te69": [7.93, 6.19, 12.44], "Te70": [3.12, 7.89, 0.41], "Te71": [4.88, 7.44, 4.89], "Te75": [11.76, 6.91, 3.03], "Te79": [8.39, 5.35, 5.9], "Te81": [9.24, 3.49, 3.45], "Te82": [11.52, 5.02, 6.8], "Te83": [6.27, 4.79, 9.02], "Te85": [1.57, 3.38, 2.58], "Te86": [4.28, 4.1, 5.86], "Te88": [1.35, 9.45, 8.39], "Te92": [1.57, 8.09, 5.15], "Te94": [2.57, 5.52, 8.68], "Te96": [3.97, 10.63, 3.12], "Te100": [1.88, 1.27, 5.69], "Te101": [5.59, 5.3, 2.43], "N102": [1.83, 0.07, 4.1]}}, {"charge": "−1", "unpaired_electrons": 0, "lowest_of_the_charges_tried_at_fermi_levels": "above 1.48 eV", "formation_energy_in_hse06_ev": 5.41, "formation_energy_in_r2scan_ev": 4.89, "correction_included_in_hse06_ev": 0.02, "bonds_of_the_added_N": "Te at 1.95, Te at 2.10, Te at 2.28 Å", "unpaired_electrons_tried_in_either_method": [0], "starts": {"HSE06": 2, "r²SCAN": 11}, "largest_force_ev_per_angstrom": 0.035, "relaxed_positions_of_atoms_that_moved_over_0.15_angstrom": {"O1": [7.72, 8.57, 1.2], "O2": [6.71, 0.54, 7.53], "O3": [0.27, 6.71, 5.14], "O4": [11.6, 11.06, 11.65], "O7": [9.96, 4.46, 5.2], "O10": [6.53, 7.06, 3.24], "O11": [2.15, 1.14, 10.09], "O13": [5.37, 5.59, 5.83], "O14": [1.03, 8.01, 7.25], "O15": [1.85, 2.89, 4.5], "O16": [6.13, 6.05, 0.73], "O17": [2.77, 4.52, 7.02], "O18": [4.48, 8.64, 11.68], "O19": [0.54, 5.2, 8.37], "O20": [9.18, 1.94, 4.48], "O22": [5.17, 3.1, 7.11], "O23": [11.88, 5.14, 3.18], "O27": [10.73, 3.53, 7.78], "O28": [7.7, 4.34, 4.25], "O29": [2.4, 6.78, 11.69], "O31": [4.0, 4.83, 1.49], "O32": [3.76, 8.91, 4.03], "O33": [3.11, 2.19, 1.68], "O34": [7.47, 9.37, 3.95], "O38": [3.13, 6.99, 5.68], "O39": [10.36, 8.68, 10.61], "O41": [10.99, 10.38, 7.51], "O42": [11.54, 9.72, 4.58], "O43": [5.46, 11.11, 5.39], "O44": [7.19, 6.59, 7.89], "O45": [1.75, 9.33, 12.06], "O46": [8.56, 6.96, 5.01], "O47": [5.23, 9.47, 1.97], "O49": [10.57, 5.16, 12.03], "O50": [0.03, 1.39, 5.84], "O51": [2.21, 10.51, 7.17], "O52": [7.01, 5.86, 10.34], "O53": [2.51, 4.0, 9.8], "O54": [8.58, 5.93, 1.93], "O55": [5.29, 9.24, 7.55], "O56": [10.0, 6.04, 7.14], "O57": [1.4, 4.16, 0.44], "O58": [4.62, 5.67, 8.81], "O60": [12.07, 10.51, 1.92], "O61": [11.94, 3.15, 10.73], "O62": [12.18, 2.51, 2.26], "O65": [2.81, 10.16, 1.68], "O67": [2.99, 8.7, 9.11], "Te68": [5.28, 11.14, 7.2], "Te69": [7.99, 6.17, 12.48], "Te70": [3.09, 7.91, 0.46], "Te71": [4.84, 7.42, 4.89], "Te72": [11.69, 11.33, 3.62], "Te73": [8.21, 11.19, 4.13], "Te75": [11.74, 6.99, 3.06], "Te78": [1.11, 2.35, 9.2], "Te79": [8.39, 5.35, 5.92], "Te80": [1.27, 10.82, 0.44], "Te81": [9.22, 3.49, 3.46], "Te82": [11.52, 4.99, 6.78], "Te83": [6.25, 4.76, 9.01], "Te85": [1.5, 3.47, 2.61], "Te86": [4.27, 4.06, 5.88], "Te87": [10.24, 9.77, 12.06], "Te88": [1.36, 9.45, 8.44], "Te92": [1.58, 8.11, 5.19], "Te94": [2.56, 5.49, 8.69], "Te96": [3.82, 10.62, 3.2], "Te99": [6.43, 9.88, 0.65], "Te100": [1.86, 1.2, 5.48], "Te101": [5.61, 5.29, 2.44], "N102": [1.67, 0.04, 3.93]}}]}